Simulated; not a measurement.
{"series": "Metals under a silica sheet that faces them with 4 metal-bound oxygens", "what_changes": "the metal, and with it the sheet's lattice", "about": "These values are gathered from the members' own records, and the series may have further members that aren't given here. A pair of members is compared in the methods that have both. The methods disagree on it if two put it in opposite orders, each by more than any stated margin, and it's otherwise too close to tell if one is within that margin. Signs are counted likewise. A percentage is null where the mean size is within the margin. Agreement between methods doesn't show that they're right.", "quantities": [{"quantity": "the energy gained when the hydroxylated sheet binds to the metal and releases H2, in J/m²", "methods_and_checks": ["One (111) layer of cristobalite, Si8O12 in a cell, with four methyl groups on its far side, stands for a low-k film. It takes the lattice of a slab of four metal layers, of which two are held. A real film is amorphous, porous and thicker, and a deposited metal can react with it. Plane-wave PAW calculations in the DFT code, at 0 K and with no zero-point energy, in a cell 30 Å high with a dipole correction, and a smooth cutoff centred on 570 eV. The structures were relaxed in r²SCAN+rVV10, with 3×3 k-points and 0.25 eV of Gaussian smearing. The values are single points on those, at that lattice. The functionals have 4×4 or 5×5 k-points and 0.2 eV of Gaussian smearing, extrapolated to none, and a search for lower electronic states. The RPA is on PBEsol's orbitals, without spin, on 3×3 k-points with 0.1 eV of Fermi–Dirac smearing and a screening cutoff of 200 eV. H2 has a box of its own, about 11 Å wide, and in the RPA only Γ, with fixed occupations. This sort has had no lab check, as a brief search found no measured work of adhesion on a low-k film. The nearest value that we have, compared after ours were known, is 0.8 J/m² for solid Cu on SiO2 at 500 °C (Furuya 1995, doi:10.1063/1.360604, from its abstract). For Cu under the hydroxylated sheet the RPA is 82% below that, and r²SCAN+rVV10 63%, though that silica's surface groups are unknown to us."], "members": [{"member": "Cu(111) under a silica sheet that faces it with 4 metal-bound oxygens", "note": "In RPBE+D4 the DFT code warned of dispersion_reference_change. In RPA the DFT code warned of large_rpa_mesh_correction.", "r²SCAN+rVV10": 0.386, "r²SCAN": 0.139, "rev-vdW-DF2": 0.168, "RPBE+D4": 0.462, "RPA": 0.184}, {"member": "Ir(111) under a silica sheet that faces it with 4 metal-bound oxygens", "note": "In RPBE+D4 the DFT code warned of dispersion_reference_change. In RPA the DFT code warned of large_rpa_mesh_correction.", "r²SCAN+rVV10": -0.116, "r²SCAN": -0.424, "rev-vdW-DF2": -0.248, "RPBE+D4": 0.067, "RPA": -0.346}, {"member": "Mo(110) under a silica sheet that faces it with 4 metal-bound oxygens", "note": "In RPBE+D4 the DFT code warned of dispersion_reference_change. In RPA the DFT code warned of large_rpa_mesh_correction.", "r²SCAN+rVV10": 1.217, "r²SCAN": 0.935, "rev-vdW-DF2": 1.083, "RPBE+D4": 1.26, "RPA": 0.989}, {"member": "Rh(111) under a silica sheet that faces it with 4 metal-bound oxygens", "note": "In r²SCAN+rVV10 one of the cells is magnetic, with 18.4 μB in all. In r²SCAN one of the cells is magnetic, with 18.6 μB in all. In RPA the DFT code warned of large_rpa_mesh_correction.", "r²SCAN+rVV10": 0.246, "r²SCAN": -0.063, "rev-vdW-DF2": 0.076, "RPBE+D4": 0.442, "RPA": 0.004}, {"member": "Ru(0001) under a silica sheet that faces it with 4 metal-bound oxygens", "note": "In RPBE+D4 the DFT code warned of dispersion_reference_change. In RPA the DFT code warned of large_rpa_mesh_correction.", "r²SCAN+rVV10": 0.621, "r²SCAN": 0.328, "rev-vdW-DF2": 0.465, "RPBE+D4": 0.62, "RPA": 0.384}], "agreement": {"margin": 0.01, "all methods": {"on_each_member's_sign": {"agree": 3, "disagree": 2}, "on_each_pair's_order": {"agree": 10, "disagree": 0}}, "r²SCAN against r²SCAN+rVV10": {"on_each_member's_sign": {"agree": 4, "disagree": 1}, "on_each_pair's_order": {"agree": 10, "disagree": 0}, "mean_difference": -0.288, "mean_absolute_difference_as_percent_of_the_mean_size": 55.6, "mean_absolute_difference_in_changes_between_members_as_percent_of_their_mean_size": 4.9}, "rev-vdW-DF2 against r²SCAN+rVV10": {"on_each_member's_sign": {"agree": 5, "disagree": 0}, "on_each_pair's_order": {"agree": 10, "disagree": 0}, "mean_difference": -0.162, "mean_absolute_difference_as_percent_of_the_mean_size": 31.3, "mean_absolute_difference_in_changes_between_members_as_percent_of_their_mean_size": 6.8}, "RPBE+D4 against r²SCAN+rVV10": {"on_each_member's_sign": {"agree": 4, "disagree": 1}, "on_each_pair's_order": {"agree": 10, "disagree": 0}, "mean_difference": 0.0994, "mean_absolute_difference_as_percent_of_the_mean_size": 19.3, "mean_absolute_difference_in_changes_between_members_as_percent_of_their_mean_size": 17.6}, "RPA against r²SCAN+rVV10": {"on_each_member's_sign": {"agree": 4, "disagree": 0, "too_close_to_tell": 1}, "on_each_pair's_order": {"agree": 10, "disagree": 0}, "mean_difference": -0.228, "mean_absolute_difference_as_percent_of_the_mean_size": 44.0, "mean_absolute_difference_in_changes_between_members_as_percent_of_their_mean_size": 2.9}}}]}